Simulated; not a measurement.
{"formula": "K2Sc2TiS6", "space_group": "C2/m", "property": "band gap", "method": {"name": "HSE06, without phonons or spin–orbit coupling, but for the values that name the coupling", "program": "dft", "known_error": "In our tests on 150 semiconductors to which it gave 1 to 4 eV, HSE06 missed the measured gap by 0.3 eV on average, and was up to about 1 eV too narrow in ionic ones."}, "notes": ["Coordinates of k are in the reciprocal axes of the conventional cell."], "values": {"band_gap_eV": 1.96, "gap_type": "indirect", "valence_top_at": "Γ", "conduction_bottom_at": "zone-boundary point k = (0, 1, 0)", "least_direct_gap_eV": 2.25, "least_direct_gap_at": "Γ", "band_gap_with_spin_orbit_eV": 1.93}, "structure": {"cell": {"a": 6.396, "b": 11.022, "c": 7.764, "beta": 106.42}, "sites": [["K", "4g", 0, 0.1699, 0], ["Sc", "4h", 0, 0.333, 0.5], ["Ti", "2c", 0, 0, 0.5], ["S", "4i", 0.2547, 0, 0.3138], ["S", "8j", 0.2243, 0.1591, 0.6874]], "relaxed_in": "r²SCAN", "starting_structure": "a calculated one from the Alexandria database"}, "ground_state": {"method": "r²SCAN", "program": "dft", "energy_above_hull_meV_per_atom": 0, "band_gap_eV": 1.29, "magnetic_order": "none"}, "notes_on_the_results": {"notes": ["The gap with spin–orbit coupling is HSE06's, less the 0.03 eV that the coupling takes from the gap in r²SCAN on this structure."]}, "run_times": {"this_property": ["HSE06 single point with band energies (11 atoms, 63 k-points, bands at 7 k-points): 18 s on 16 vCPUs (AMD EPYC).", "r²SCAN+SOC single point with band energies (11 atoms, 36 k-points, with a search for the band edges over many further k-points): 10 s on 16 vCPUs (AMD EPYC).", "Together these used 7.5 vCPU-minutes.", "Of these, the runs added for a study of the band edges with spin–orbit coupling (methods run: r²SCAN+SOC) used 2.7 vCPU-minutes.", "A calculation may also rest on runs that weren't added for it."]}}